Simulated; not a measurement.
{"formula": "SrPd2AuGe", "space_group": "P4/nmm", "property": "plasma frequency and Fermi velocity", "method": {"name": "r²SCAN", "program": "The DFT code and BoltzTraP2 26.3.1", "known_error": "In our tests on 28 metals, its plasma frequencies missed the measured ones by 13% in the median and were mostly too high, most of all in the magnets Fe and FeSn, at 1.7 and 2.6 times the measured."}, "notes": ["BoltzTraP2 interpolated the bands from 112 irreducible k-points. The sums over the Fermi surface are at 300 K, without spin–orbit coupling. The plasma frequency is Drude's, unscreened. All electrons are taken to have one mean free path λ, which isn't calculated. Correlations that make electrons heavier are left out."], "values": {"plasma_frequency_eV": 4.1, "rms_fermi_velocity_1e5_m_per_s": 5.9, "resistivity_times_mean_free_path_1e-16_ohm_m2": 18.4, "lowest_plasma_frequency_eV": 3.72, "highest_plasma_frequency_eV": 4.77, "resistivity_times_mean_free_path_along_best_axis_1e-16_ohm_m2": 13.2, "resistivity_times_mean_free_path_along_worst_axis_1e-16_ohm_m2": 23.0}, "structure": {"origin_choice": 2, "cell": {"a": 5.99, "c": 5.642}, "sites": [["Sr", "2a", 0.75, 0.25, 0], ["Pd", "4e", 0, 0, 0.5], ["Au", "2c", 0.25, 0.25, 0.1751], ["Ge", "2c", 0.25, 0.25, 0.7302]], "relaxed_in": "r²SCAN", "starting_structure": "a calculated one, made by putting other elements into a structure from the Materials Project or the Crystallography Open Database and relaxing it with the learned potential PET-OMat"}, "ground_state": {"method": "r²SCAN", "program": "dft", "energy_above_hull_meV_per_atom": 43, "magnetic_order": "none"}, "notes_on_the_results": {"notes": ["The plasma frequency is 3.72 eV in the ab plane and 4.77 along c, with a root mean square of 4.10. On their own k-mesh, these sums have 0.37 states per eV and atom at the Fermi level.", "The resistivity times λ is 23.0 × 10⁻¹⁶ Ω m² in the ab plane and 13.2 along c, with a harmonic mean of 18.4."]}, "run_times": {"this_property": ["r²SCAN single point with band energies (10 atoms, 250 k-points, bands at 48 k-points): 20 s on 4 vCPUs (AMD EPYC).", "r²SCAN single point with band energies, 2 runs (10 atoms, 250 k-points): 12 s (bands at 112 k-points) and 24 s (bands at 320 k-points) on 16 vCPUs (AMD EPYC).", "BoltzTraP2, band interpolation and Boltzmann transport, 2 runs (10 atoms): 4 s (5 bands, 48 irreducible k-points) and 5 s (6 bands, 112 irreducible k-points) on 4 vCPUs (AMD EPYC).", "Together these used 12 vCPU-minutes."]}}